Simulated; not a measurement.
{"formula": "Mn2Ti3S8", "space_group": "C2/m", "property": "magnetic ordering temperature, exchange couplings and magnons", "method": {"name": "r²SCAN fit to collinear orders' energies, with a classical Monte Carlo", "program": "The DFT code and UppASD 6.0.2", "known_error": "On insulators in our tests, it came within a quarter of the measured ordering temperature for 8 of 17, and was mostly too high."}, "notes": ["The couplings are from the energies of collinear orders, with the relaxed crystal held. 16 runs were made, in cells of up to 26 atoms. The k-meshes have 40 to 80 points.", "The Curie–Weiss temperature is much rougher than an ordering temperature, and can have the wrong sign where couplings compete.", "With the same couplings, quantum spins S would have mean-field and Curie–Weiss temperatures (S + 1)/S times as large as these classical ones.", "For Cr, Mn, Fe and Ni, r²SCAN's couplings are about 1.2 to 2.2 times too strong (judging by Alaei et al., arXiv:2504.15764). Classical spins order too low, which partly hides that in the temperature.", "The remaining notes are on the crystal's structure and ground state.", "r²SCAN can choose the wrong magnetic order, or give one to a crystal that really has none."], "caution": "Some of these results are doubtful; see the notes after them.", "structure": {"cell": {"a": 11.615, "b": 7.004, "c": 6.104, "beta": 93.97}, "sites": [["Mn", "4i", 0.2757, 0, 0.9514], ["Ti", "2a", 0, 0, 0], ["Ti", "4h", 0, 0.2544, 0.5], ["S", "4i", 0.117, 0, 0.3425], ["S", "4i", 0.3835, 0, 0.631], ["S", "8j", 0.1235, 0.2396, 0.8445]], "relaxed_in": "r²SCAN", "starting_structure": "a calculated one from the Alexandria database"}, "values": {"neel_temperature_K": null}, "ground_state": {"method": "r²SCAN", "program": "dft", "energy_above_hull_meV_per_atom": 39, "magnetic_order": "antiferromagnetic"}, "notes_on_the_results": {"notes": ["The fit is too poor for any of the figures below to be given as a value. Such a misfit comes from couplings of more than two spins, from orbitals that are filled differently in different orders, or from longer couplings than could be fitted.", "They are fitted to E = −Σ J e·e over pairs of unit vectors, so a positive J favours parallel spins. There are 7 couplings, out to 7.0 Å, which take in those of longer bonds. Of the couplings, 6 are too small to tell from none, and taken as none. The fit misses the energies by 6.2 meV per spin, where those energies span 19 meV per spin. The spins are Mn 5.0 μB, by the orders' net moments.", "The chief couplings in meV, each with the first atom's number of such neighbours and how their spins lie: Mn–Mn −6.82 (1 at 6.47 Å, opposed).", "All of one atom's couplings add up to: Mn +6.82 meV. In such a sum each counts as positive where it favours this order. In the model, parallel spins lie 6.8 meV per spin above this order, with the structure held.", "In the model this order is stable against every small turn, so no spiral, canting or other order lies lower.", "In a classical Monte Carlo (UppASD) it is disordered even at a twenty-fifth of the 26 K of mean field, so no ordering temperature or magnons are given. Its couplings of over a twentieth of the strongest join the spins only into small groups. The Curie–Weiss temperature is −26 K for these classical spins.", "The remaining notes are on the crystal's structure and ground state.", "Calculated moments can open a gap as narrow as this crystal's in one that is really a metal, as r²SCAN's do in TaSe₂, though a real gap may also be wider."]}, "run_times": {"this_property": ["r²SCAN single point, 14 runs (26 atoms, spin-polarised): from 12 s (45 k-points) to 29 s (60 k-points) on 16 vCPUs (AMD EPYC), summing to 4.2 min.", "r²SCAN single point, 2 runs (13 atoms, 80 k-points, spin-polarised): 20 to 26 s each on 4 vCPUs (AMD EPYC).", "UppASD, classical Heisenberg Monte Carlo temperature scan with the model's ground state and spin waves (4 spins and 2 couplings per cell, supercells of some thousands of spins): 7 s on 16 vCPUs (AMD EPYC).", "Together these used 72 vCPU-minutes."]}}